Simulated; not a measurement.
{"formula": "BiGaSbO6", "space_group": "P-31c", "property": "band gap", "method": {"name": "HSE06, without phonons or spin–orbit coupling, but for the values that name the coupling", "program": "dft", "known_error": "In our tests HSE06 closed several narrow gaps, of up to 0.3 eV, and an optical one of 0.75 eV. A zero can also be false where the real crystal has a lower symmetry."}, "notes": ["The calculation keeps the crystal's symmetry, so it could miss a gap that needs orbitals or charges to order, or atoms to pair.", "The remaining notes are on the crystal's structure and ground state.", "By the formula's charges, its Bi or Sb has a partly filled s shell, so in the real crystal those ions may split into two valences and open a gap. In our tests BaBiO₃, SrBiO₃ and BiO₂ were metals with one Bi site, but had gaps in lower forms with two."], "values": {"band_gap_eV": 0.0, "band_gap_with_spin_orbit_eV": 0.0}, "structure": {"cell": {"a": 5.19, "c": 9.471}, "sites": [["Bi", "2b", 0, 0, 0], ["Ga", "2c", "1/3", "2/3", 0.25], ["Sb", "2d", "2/3", "1/3", 0.25], ["O", "12i", 0.0011, 0.3595, 0.1373]], "relaxed_in": "r²SCAN", "starting_structure": "a calculated one from the Alexandria database"}, "ground_state": {"method": "r²SCAN", "program": "dft", "energy_above_hull_meV_per_atom": 72, "band_gap_eV": 0.0, "band_gap_with_spin_orbit_eV": 0.0, "magnetic_order": "none"}, "notes_on_the_results": {"notes": ["The valence and conduction bands overlap, by at least 0.68 eV.", "When HSE06 is made self-consistent with spin–orbit coupling, any gap is still under 0.05 eV."]}, "run_times": {"this_property": ["HSE06 single point with band energies (18 atoms, 75 k-points, bands at 8 k-points): 4.4 min on 16 vCPUs (AMD EPYC).", "HSE06+SOC single point with band energies (18 atoms, 75 k-points, bands at 2 k-points): 4.9 min on 32 vCPUs (AMD EPYC).", "Together these used 3.8 vCPU-hours."]}}